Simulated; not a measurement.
{"formula": "Ba8MgAg2", "space_group": "Cm", "property": "electric field gradients and quadrupole couplings", "method": {"name": "r²SCAN", "program": "dft", "known_error": "These runs use the DFT code's usual PAW data, as the ground state did."}, "notes": ["The gradients are for atoms at rest. Vzz is the tensor's principal value of largest size. A coupling is the size of eQVzz/h, for the isotope's tabulated quadrupole moment Q (Stone, IAEA, INDC(NDS)-0833, 2021). A site's number counts its element's sites in the structure's order.", "The gradients are those of the magnetic state, whose order, uneven filling of the orbitals or slight distortion can give a site a gradient or an asymmetry that the structure's symmetry forbids. Where it makes a site's atoms differ, the largest is given. An NQR line leaves out the hyperfine field of that order, which would split it.", "The remaining notes are on the crystal's structure and ground state.", "r²SCAN can give a metal moments that are too large, or that the real one lacks, and can choose the wrong order."], "caution": "Some of these results are doubtful; see the notes after them.", "values": {"sites": {"Ba1": {"Vzz_1e21_V_per_m2": 8.81, "asymmetry": 0.49, "isotope": "137Ba", "quadrupole_coupling_size_MHz": 50.3, "highest_NQR_line_MHz": 26.1}, "Ba2": {"Vzz_1e21_V_per_m2": 8.72, "asymmetry": 0.56, "isotope": "137Ba", "quadrupole_coupling_size_MHz": 49.8, "highest_NQR_line_MHz": 26.1}, "Ba3": {"Vzz_1e21_V_per_m2": -3.89, "asymmetry": 0.14, "isotope": "137Ba", "quadrupole_coupling_size_MHz": 22.2, "highest_NQR_line_MHz": 11.1}, "Ba4": {"Vzz_1e21_V_per_m2": 3.15, "asymmetry": 0.35, "isotope": "137Ba", "quadrupole_coupling_size_MHz": 18.0, "highest_NQR_line_MHz": 9.18}, "Ba5": {"Vzz_1e21_V_per_m2": 3.93, "asymmetry": 0.55, "isotope": "137Ba", "quadrupole_coupling_size_MHz": 22.4, "highest_NQR_line_MHz": 11.8}, "Mg": {"Vzz_1e21_V_per_m2": -0.75, "asymmetry": 0.13, "Vzz_axis": "at 88° to its shortest bond (to Ba)", "isotope": "25Mg", "quadrupole_coupling_size_MHz": 3.61, "highest_NQR_line_MHz": 1.08}, "Ag": {"Vzz_1e21_V_per_m2": -4.71, "asymmetry": 0.11}}}, "structure": {"cell": {"a": 10.91, "b": 15.408, "c": 6.586, "beta": 103.34}, "sites": [["Ba", "2a", 0, 0, 0], ["Ba", "2a", 0.2616, 0, 0.5886], ["Ba", "4b", 0.1301, 0.2494, 0.7921], ["Ba", "4b", 0.3211, 0.3669, 0.3896], ["Ba", "4b", 0.4425, 0.1332, 0.196], ["Mg", "2a", 0.6336, 0, 0.8085], ["Ag", "4b", 0.1312, 0.181, 0.2921]], "relaxed_in": "r²SCAN", "starting_structure": "a calculated one from the Alexandria database"}, "ground_state": {"method": "r²SCAN", "program": "dft", "energy_above_hull_meV_per_atom": null, "magnetic_order": "ferromagnetic", "kind_of_order_is_decided_in_this_method": false}, "notes_on_the_results": {"notes": ["At Ba1, Ba2, Ba3, Ba4, Ba5 and Ag, a coarser mesh of k-points may change the gradient by up to a quarter, or by 0.04 × 10²¹ V/m² where it is small.", "The remaining notes are on the crystal's structure and ground state.", "The magnetic order is undecided, since no order with opposed spins was tried.", "We don't give the energy above the hull, which is in doubt."]}, "run_times": {"this_property": ["r²SCAN single point with electric field gradients (11 atoms, 360 k-points, spin-polarised): 14 min on 16 vCPUs (Intel Xeon).", "r²SCAN single point with electric field gradients on a coarser k-mesh as a check (11 atoms, 200 k-points, spin-polarised): 13 min on 16 vCPUs (Intel Xeon).", "Together these used 7.2 vCPU-hours."]}}